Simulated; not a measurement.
{"material": "amorphous Zr₃₆La₂₆Nb₂₃Y₁₅ oxide", "nominal_atomic_percent": {"La": 8.93, "Nb": 7.9, "O": 65.64, "Y": 5.15, "Zr": 12.37}, "how_its_cells_were_made": "The learned potential PET-MAD-S 1.6 cooled 6 melts of about 100 atoms (starting temperature 3800 to 4400 K) at 84 to 96 K/ps, with its pressure corrected to DFT's, to 45% of their starting temperature, and then to 300 K in a few ps. VASP, in r²SCAN+rVV10 without spin, then relaxed each glass's atoms and volume at 0 K. Springs kept the hot anions from pairing. So fast a quench leaves more disorder than a real glass has, and the composition may really crystallise or unmix.", "cells": 6, "density": {"method": "The volume that VASP's r²SCAN+rVV10 gave after the learned potential's quench.", "known_error": "It was 4% from the measured density (root mean square) in 45 oxide glasses and dense films.", "g_per_cm3": 5.55}, "thermal_conductivity": {"method": "Calculated by the harmonic theory of Allen and Feldman, in r²SCAN+rVV10 without spin, by our plane-wave PAW DFT code. That relaxed each cell's atoms again at its volume, to 0.003 eV/Å, and found its force constants by perturbation theory, at 500 eV and Γ. They were interpolated to 4×4×4 wavevectors, with the long-ranged forces of the Born charges. A mode's diffusivity sums its couplings to the others by the heat flux, and we gave that sum's delta function a Gaussian's standard deviation of 0.99 to 1.1 meV, which is four spacings of the lower half of the modes. The modes have Bose–Einstein statistics, and the structure is frozen at every temperature. Anharmonicity, the long free paths of sound waves, any electrons' heat and a film's interfaces are left out.", "known_error": "It usually reads low, and it failed its check on films. For about 55 bulk oxide glasses at room temperature, it gave a median 0.8 of the measured value, and 0.65 to 1.1 for eight in ten. About a quarter of those were measured as diffusivities, which we multiplied by our own heat capacities. For 19 oxide and nitride films the median was 0.8 too, but that range was 0.5 to 1.6, and it predicted the changes between one laboratory's films no better than assuming none. In–Zn and In–Ga–Zn oxides read 0.45 to 0.75, and no oxide of Hf or Zr could be checked. Other temperatures are nearly unchecked, and the cold values can be much lower still, as Si₃N₄'s was at 100 K.", "numerical_tests": "In tests on three to fourteen oxide cells each, other k-points, a higher cutoff or HSE06 moved the value at 300 K by under 2%. Twice the atoms moved Al₂O₃'s by 2%, and SiO₂'s by −1 ± 8%. VASP's force constants, with our own sum, agreed within 3% in two cells.", "at_300_k_w_per_m_k": 0.862, "its_standard_error_over_the_cells": 0.02, "by_cell_at_300_k_w_per_m_k": {"1": 0.886, "2": 0.858, "3": 0.893, "4": 0.901, "5": 0.809, "6": 0.827}, "thermal_diffusivity_at_300_k_mm2_per_s": 0.369, "by_temperature_w_per_m_k": {"100 K": 0.437, "150 K": 0.604, "200 K": 0.723, "250 K": 0.805, "300 K": 0.862, "400 K": 0.933, "500 K": 0.971, "600 K": 0.994}}, "minimum_thermal_conductivity": {"method": "Cahill and Pohl's formula, for comparison, with the speeds of sound from Voigt's averages of VASP's r²SCAN+rVV10 elastic constants. For those a learned potential proposed how the ions follow a strain.", "known_error": "For about 75 oxides and nitrides, the value at 300 K was a median 1.0 times the measured one, and 0.7 to 1.6 for eight in ten. Such cells' Young's moduli average about a fifth under the measured ones, so the speeds are probably a tenth low.", "longitudinal_and_transverse_speeds_km_per_s": [5.43, 2.73], "at_300_k_w_per_m_k": 0.93, "at_high_temperature_w_per_m_k": 1.1}, "thermodynamics": {"method": "Our harmonic sums over the same r²SCAN+rVV10 modes of our DFT code, at constant volume.", "known_error": "They weren't checked against measurements. They leave out anharmonicity, expansion, the glass transition and the configurational entropy.", "heat_capacity_j_per_g_k": {"100 K": 0.18, "150 K": 0.27, "200 K": 0.338, "250 K": 0.386, "300 K": 0.421, "400 K": 0.464, "500 K": 0.488, "600 K": 0.503}, "vibrational_entropy_at_300_k_j_per_k_and_mole_of_atoms": 20.9, "zero_point_energy_mev_per_atom": 63.9}, "vibrations": {"method": "Our sums over the same harmonic r²SCAN+rVV10 modes and Allen–Feldman diffusivities of our DFT code, with the cells pooled. A participation ratio is 1 where all atoms share a mode's energy equally.", "known_error": "They weren't checked against measurements. In four cells of various glasses, VASP's wavenumbers agreed within about 5 cm⁻¹ (root mean square). So small a cell describes the lowest band poorly, and overstates a localised mode's participation ratio.", "columns": ["per cent of the modes", "their mean diffusivity in mm²/s", "per cent of the conductivity at 300 K", "their mean participation ratio at Γ", "per cent of the infrared intensity at Γ, by the Born charges of every cell"], "by_wavenumber_per_cm": {"0 to 50": [1.7, 0.93, 5.6, 0.2, 0.1], "50 to 100": [7.6, 0.532, 13.9, 0.23, 1.2], "100 to 150": [10.0, 0.442, 15.0, 0.31, 2.8], "150 to 200": [9.9, 0.392, 12.7, 0.39, 5.8], "200 to 250": [9.5, 0.343, 10.3, 0.42, 7.4], "250 to 300": [8.8, 0.321, 8.6, 0.43, 10.5], "300 to 350": [8.2, 0.308, 7.2, 0.4, 14.4], "350 to 400": [7.8, 0.304, 6.3, 0.37, 12.6], "400 to 450": [7.2, 0.303, 5.5, 0.36, 11.3], "450 to 500": [6.5, 0.289, 4.3, 0.31, 8.1], "500 to 550": [5.5, 0.289, 3.4, 0.29, 7.8], "550 to 600": [4.6, 0.28, 2.5, 0.28, 5.9], "600 to 650": [3.4, 0.32, 1.9, 0.25, 4.8], "650 to 700": [2.7, 0.321, 1.4, 0.25, 2.6], "700 to 750": [2.7, 0.287, 1.1, 0.21, 2.3], "750 to 800": [2.0, 0.171, 0.4, 0.14, 1.3], "800 to 850": [1.2, 0.046, 0.1, 0.06, 0.6], "850 to 900": [0.5, 0.025, 0.0, 0.04, 0.3]}}, "dielectric_response": {"method": "Perturbation theory in r²SCAN+rVV10 by our DFT code, on a shifted 2×2×2 mesh, with the ions' part from the harmonic modes at Γ. One soft mode can dominate that part in a cell, so these are medians over every cell.", "known_error": "These weren't themselves checked against measurements. In 356 oxide cells both constants were a median 2% above those of a method in VASP, whose static constant erred by about 25% against measured oxides. That one was 1.6 to 1.8 times too high for five of nine films with much La or Zr, and only 0.4 to 0.6 of the four highest measured constants, those of Nb₂O₅, SrTa₂O₆, LaLuO₃ and a bismuth borate.", "electronic_dielectric_constant": 4.48, "static_dielectric_constant": 23.1, "mean_born_charges_e": {"La": 4.33, "Nb": 5.67, "O": -2.54, "Y": 3.9, "Zr": 5.07}}, "run_times": ["r²SCAN+rVV10 relaxation, perturbation theory with a field and Allen–Feldman sums in our DFT code, 6 runs (98 to 102 atoms): 487 to 586 s each on 16 vCPUs (AMD EPYC)."]}